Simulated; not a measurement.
{"formula": "Ca4PdAu2", "space_group": "R-3m", "property": "plasma frequency and Fermi velocity", "method": {"name": "r²SCAN", "program": "The DFT code and BoltzTraP2 26.3.1", "known_error": "In our tests on 28 metals, its plasma frequencies missed the measured ones by 13% in the median and were mostly too high, most of all in the magnets Fe and FeSn, at 1.7 and 2.6 times the measured."}, "notes": ["BoltzTraP2 interpolated the bands from 290 irreducible k-points. The sums over the Fermi surface are at 300 K, without spin–orbit coupling. The plasma frequency is Drude's, unscreened. All electrons are taken to have one mean free path λ, which isn't calculated. Correlations that make electrons heavier are left out."], "values": {"plasma_frequency_eV": 3.5, "rms_fermi_velocity_1e5_m_per_s": 4.39, "resistivity_times_mean_free_path_1e-16_ohm_m2": 20.3, "lowest_plasma_frequency_eV": 3.49, "highest_plasma_frequency_eV": 3.52, "resistivity_times_mean_free_path_along_best_axis_1e-16_ohm_m2": 19.4, "resistivity_times_mean_free_path_along_worst_axis_1e-16_ohm_m2": 20.8}, "structure": {"cell": {"a": 5.033, "c": 24.916}, "sites": [["Ca", "6c", 0, 0, 0.1238], ["Ca", "6c", 0, 0, 0.3734], ["Pd", "3a", 0, 0, 0], ["Au", "6c", 0, 0, 0.2496]], "relaxed_in": "r²SCAN", "starting_structure": "a calculated one from the Alexandria database"}, "ground_state": {"method": "r²SCAN", "program": "dft", "energy_above_hull_meV_per_atom": 44, "magnetic_order": "none"}, "notes_on_the_results": {"notes": ["The plasma frequency is 3.49 eV in the ab plane and 3.52 along c, with a root mean square of 3.50. On their own k-mesh, these sums have 0.63 states per eV and atom at the Fermi level.", "The resistivity times λ is 20.8 × 10⁻¹⁶ Ω m² in the ab plane and 19.4 along c, with a harmonic mean of 20.3."]}, "run_times": {"this_property": ["r²SCAN single point with band energies, 2 runs (7 atoms, 256 k-points): 16 s (bands at 132 k-points) and 18 s (bands at 58 k-points) on 4 vCPUs (AMD EPYC).", "r²SCAN single point with band energies, 3 runs (7 atoms, 256 k-points): from 10 s (bands at 290 k-points) to 12 s (bands at 320 k-points) on 16 vCPUs (AMD EPYC), summing to 32 s.", "BoltzTraP2, band interpolation and Boltzmann transport, 3 runs (7 atoms, 4 bands): from 3 s (58 irreducible k-points) to 4 s (290 irreducible k-points) on 4 vCPUs (AMD EPYC), summing to 11 s.", "Together these used 12 vCPU-minutes."]}}